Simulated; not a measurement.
{"material": "ScH₂ on AlN(000-1)", "family": "contacts to nitride semiconductors", "design": {"semiconductor": "AlN", "face": "(000-1)", "contact": "ScH2"}, "name": "ScH₂ on AlN(000-1)", "semiconductor": "AlN", "semiconductor_face": "(000-1)", "contact": "ScH2", "contact_structure": "relaxed from COD 9009038", "contact_space_group": "Fm-3m", "spin": "none, so any magnetic order is left out", "terminating_element": null, "segregated_element": null, "method": "Periodic cells of alternating semiconductor and contact, each with two interfaces and its own orientation of the contact, which takes the strain. The learned potential PET-MAD chose each cell's endings and arrangement. Our DFT code then relaxed all but the semiconductor's middle in r²SCAN (PAW, 480 eV). A barrier joins r²SCAN's Fermi level to the bulk's HSE06 band edges through the electrostatic potential in that middle, with spin–orbit coupling in the valence edge. It is the named face's, and the interface energy is the mean of that face's and the opposite one's. The interface energy is against the bulk semiconductor and the strained contact, whose strain energy is the learned potential's, at the chemical potentials given, which are in the middle of any range that is left free, and against the pure element for any added atoms. That with no reservoir has each cell at the potentials that favour it least, of those that the two crystals allow. A relaxation has settled once its forces are under 0.12 eV/Å and the next step promises under 0.03 eV, or once they are under 0.35 eV/Å and two steps have gained under 0.03 eV.", "check_against_measurements": {"summary": "This method failed its comparison with measurements on such contacts. Against published electron barriers of 13 contacts on GaN and AlN, it was 1.16 eV off (root mean square), though studies of n-type and p-type layers differ by more than that among themselves. Within one study, the difference between two contacts was 1.00 eV off, which is worse than the 0.42 eV of predicting none. AlGaN₂, BN, most compounds and interface energies are unchecked. That comparison came before the search was made to favour stoichiometric faces, and a rerun of most of its cases was still worse than predicting none. The calculated gaps of GaN and AlN are 3.15 and 5.61 eV, against a measured 3.43 (Liu et al., MRS Proceedings) and 6.02 (Physical Review B 82, 075208, 2010). So these values are this method's, and aren't known to be a real contact's.", "properties": {}}, "notes": ["on this polar face the barrier is rough, as the potential's slope in the semiconductor's middle is followed in a straight line to the face", "every interface is clean and at 0 K; the search lets the outer 3 to 4 Å of each crystal mix, which for a reactive metal can take up most or all of the contact, as that may be only 11 Å thick", "the search is short and can miss the lowest arrangement, and the barriers have no image lowering or band bending", "the k-mesh is shifted to leave out the zone's centre, so states at a band's very edge aren't sampled; a negative barrier means that the Fermi level lies in the band, and its size is rough", "VASP supplied the band edges' small steps from the k-mesh to the true extrema, and the spin–orbit shift", "in choosing the cells, any more or less N than a stoichiometric face has was priced at whichever end of the semiconductor's range of chemical potentials favours it least", "the search could add or remove outer atoms, so the element that meets the contact needn't be the one that usually ends this face"], "electron_barrier_eV": 2.24, "hole_barrier_eV": 3.37, "hse06_band_gap_eV": 5.61, "interface_energy_J_per_m2": 1.67, "interface_energy_with_no_reservoir_J_per_m2": 2.03, "values_are": "means over the cells", "cells_without_a_result": 0, "barrier_standard_error_eV": 0.19, "barrier_standard_error_is": "from the 0.27 eV by which such a contact's cells usually scatter", "chemical_potentials_against_the_elements_eV": {"Al": -1.63, "N": -1.63, "Sc": -1.14, "H": -0.57}, "cells": [{"contact_face": "(111)", "contact_strains_percent": [4.6, 4.6], "area_angstrom2": 75.2, "formula": "H75Al81N81Sc35", "electron_barrier_eV": 2.26, "hole_barrier_eV": 3.35, "interface_energy_J_per_m2": 1.68, "rough_electron_barrier_at_the_opposite_face_eV": 1.23, "k_mesh": [4, 4, 1], "largest_force_eV_per_angstrom": 0.094, "relaxation_settled": true, "thickest_mixed_layer_angstrom": 0.0, "contact_atoms": 110, "contact_atoms_over_3.6_angstrom_from_the_semiconductors": 71, "structure_from_the_learned_potential": {"lattice_angstrom": [[9.318, 0.0, 0.0], [4.659, 8.069, 0.0], [-3.118, -2.929, 36.586]], "species": ["H", "H", "H", "H", "H", "H", "H", "Sc", "Sc", "Sc", "Sc", "Sc", "Sc", "Sc", "H", "H", "H", "H", "H", "H", "H", "H", "H", "H", "H", "H", "H", "H", "H", "Al", "Al", "Al", "Al", "Al", "Al", "Al", "Al", "Al", "N", "N", "N", "N", "N", "N", "N", "N", "N", "Al", "Al", "Al", "Al", "Al", "Al", "Al", "Al", "Al", "N", "N", "N", "N", "N", "N", "N", "N", "N", "Al", "Al", "Al", "Al", "Al", "Al", "Al", "Al", "Al", "N", "N", "N", "N", "N", "N", "N", "N", "N", "Al", "Al", "Al", "Al", "Al", "Al", "Al", "Al", "Al", "N", "N", "N", "N", "N", "N", "N", "N", "N", "Al", "Al", "Al", "Al", "Al", "Al", "Al", "Al", "Al", "N", "N", "N", "N", "N", "N", "N", "N", "N", "Al", "Al", "Al", "Al", "Al", "Al", "Al", "Al", "Al", "N", "N", "N", "N", "N", "N", "N", "N", "N", "Al", "Al", "Al", "Al", "Al", "Al", "Al", "Al", "Al", "N", "N", "N", "N", "N", "N", "N", "N", "N", "Al", "Al", "Al", "Al", "Al", "Al", "Al", "Al", "Al", "N", "N", "N", "N", "N", "N", "N", "N", "N", "Al", "Al", "Al", "Al", "Al", "Al", "Al", "Al", "Al", "N", "N", "N", "N", "N", "N", "N", "N", "N", "Sc", "Sc", "Sc", "Sc", "H", "Sc", "Sc", "Sc", "H", "H", "H", "H", "H", "H", "H", "H", "H", "H", "H", "H", "H", "H", "H", "H", "H", "Sc", "Sc", "Sc", "Sc", "Sc", "Sc", "Sc", "H", "H", "H", "H", "H", "H", "H", "H", "H", "H", "H", "H", "H", "H", "Sc", "Sc", "Sc", "Sc", "Sc", "Sc", "Sc", "H", "H", "H", "H", "H", "H", "H", "H", "H", "H", "H", "H", "H", "H", "Sc", "Sc", "Sc", "Sc", "Sc", "Sc", "Sc", "H", "H", "H", "H", "H", "H", "H"], "cartesian_positions_angstrom": [[10.689, 4.505, -14.34], [11.289, 7.868, -14.139], [4.848, 5.56, -14.039], [7.331, 3.49, -14.032], [3.925, 2.061, -14.021], [0.831, 0.995, -13.994], [7.928, 6.734, -13.984], [1.961, 2.786, -13.506], [8.919, 4.813, -13.487], [11.914, 5.923, -13.464], [5.348, 3.635, -13.381], [4.778, 0.218, -13.386], [5.912, 7.164, -13.321], [8.022, 1.312, -13.316], [6.058, 1.766, -13.379], [13.243, 7.454, -13.394], [3.415, 4.109, -13.27], [9.328, 2.866, -13.147], [9.997, 6.429, -12.978], [10.723, 4.473, -12.428], [6.112, 5.392, -12.004], [7.72, 8.025, -11.982], [6.319, 0.119, -11.939], [7.573, 2.599, -11.866], [0.178, 0.199, -11.856], [4.625, 2.627, -11.86], [3.435, 5.713, -11.781], [1.908, 2.212, -11.719], [8.554, 5.146, -11.683], [6.205, 5.398, -10.205], [10.872, 8.07, -10.208], [9.264, 5.342, -10.2], [3.096, -0.003, -10.199], [7.765, 2.671, -10.189], [4.659, 2.706, -10.183], [12.431, 5.411, -10.191], [1.59, 2.665, -10.173], [0.034, 0.013, -10.148], [10.829, 6.266, -9.725], [4.654, 0.898, -9.7], [6.224, 3.604, -9.688], [9.335, 3.546, -9.682], [3.115, 3.618, -9.675], [7.769, 0.876, -9.663], [7.743, 6.29, -9.652], [4.672, 6.291, -9.639], [1.577, 0.886, -9.609], [10.858, 6.272, -7.746], [9.324, 3.574, -7.73], [4.657, 0.895, -7.728], [3.108, 3.598, -7.728], [6.216, 3.594, -7.725], [7.757, 6.28, -7.716], [7.766, 0.89, -7.713], [4.664, 6.282, -7.707], [1.564, 0.893, -7.693], [9.314, 5.371, -7.198], [4.662, 2.691, -7.198], [10.866, 8.062, -7.197], [12.416, 5.39, -7.193], [7.765, 2.687, -7.191], [1.562, 2.694, -7.179], [6.212, 5.378, -7.17], [3.118, -0.002, -7.165], [9.319, 0.003, -7.166], [0.0, 0.001, -5.247], [10.874, 2.693, -5.254], [12.421, 5.382, -5.259], [7.771, 8.068, -5.247], [4.661, 2.69, -5.26], [6.213, 5.378, -5.249], [10.87, 8.066, -5.26], [7.765, 2.689, -5.258], [9.318, 5.377, -5.262], [7.761, 0.896, -4.698], [9.318, 3.585, -4.698], [10.868, 6.275, -4.698], [1.555, 0.898, -4.694], [3.109, 3.588, -4.699], [4.657, 6.274, -4.695], [4.663, 0.898, -4.696], [6.212, 3.584, -4.697], [7.767, 6.273, -4.694], [7.765, 0.897, -2.781], [9.318, 3.586, -2.781], [10.871, 6.276, -2.781], [1.553, 0.897, -2.781], [3.106, 3.586, -2.781], [4.659, 6.276, -2.781], [4.659, 0.897, -2.781], [6.212, 3.586, -2.781], [7.765, 6.276, -2.781], [0.0, 0.0, -2.193], [10.871, 2.69, -2.193], [12.424, 5.38, -2.193], [7.765, 8.069, -2.193], [4.659, 2.69, -2.193], [6.212, 5.38, -2.193], [10.871, 8.069, -2.193], [7.765, 2.69, -2.193], [9.318, 5.38, -2.193], [0.0, 0.0, -0.294], [10.871, 2.69, -0.294], [12.424, 5.38, -0.294], [7.765, 8.069, -0.294], [4.659, 2.69, -0.294], [6.212, 5.38, -0.294], [10.871, 8.069, -0.294], [7.765, 2.69, -0.294], [9.318, 5.38, -0.294], [7.765, 0.897, 0.294], [9.318, 3.586, 0.294], [10.871, 6.276, 0.294], [1.553, 0.897, 0.294], [3.106, 3.586, 0.294], [4.659, 6.276, 0.294], [4.659, 0.897, 0.294], [6.212, 3.586, 0.294], [7.765, 6.276, 0.294], [7.765, 0.897, 2.193], [9.318, 3.586, 2.193], [10.871, 6.276, 2.193], [1.553, 0.897, 2.193], [3.106, 3.586, 2.193], [4.659, 6.276, 2.193], [4.659, 0.897, 2.193], [6.212, 3.586, 2.193], [7.765, 6.276, 2.193], [0.0, 0.0, 2.781], [10.871, 2.69, 2.781], [12.424, 5.38, 2.781], [7.765, 8.069, 2.781], [4.659, 2.69, 2.781], [6.212, 5.38, 2.781], [10.871, 8.069, 2.781], [7.765, 2.69, 2.781], [9.318, 5.38, 2.781], [-0.002, 0.001, 4.671], [10.872, 2.69, 4.669], [12.427, 5.381, 4.67], [7.765, 8.067, 4.67], [4.661, 2.687, 4.671], [6.213, 5.38, 4.667], [10.872, 8.07, 4.675], [7.764, 2.691, 4.67], [9.321, 5.382, 4.671], [7.764, 0.9, 5.287], [9.317, 3.588, 5.276], [10.875, 6.275, 5.288], [1.552, 0.894, 5.277], [3.109, 3.586, 5.276], [4.664, 6.276, 5.288], [4.656, 0.893, 5.287], [6.21, 3.59, 5.287], [7.763, 6.272, 5.288], [9.31, 3.596, 7.15], [1.549, 0.885, 7.15], [3.118, 3.588, 7.15], [6.207, 3.594, 7.167], [7.761, 6.269, 7.167], [4.668, 6.276, 7.168], [10.887, 6.283, 7.172], [4.656, 0.88, 7.172], [7.752, 0.907, 7.172], [10.871, 2.69, 7.748], [9.322, 5.385, 7.783], [10.871, 8.069, 7.789], [13.97, 8.069, 7.784], [4.662, 2.683, 7.782], [7.76, 2.713, 7.79], [7.747, 8.053, 7.791], [3.13, 5.372, 7.79], [6.213, 5.379, 7.834], [10.871, 2.69, 9.585], [9.386, 5.4, 9.644], [9.269, 0.047, 9.645], [4.645, 2.622, 9.643], [7.761, 2.74, 9.661], [3.154, 5.359, 9.662], [7.726, 8.04, 9.663], [6.214, 0.0, 9.685], [6.214, 5.379, 9.718], [7.744, 0.955, 10.255], [10.933, 6.266, 10.255], [4.621, 0.848, 10.255], [9.33, 3.609, 10.345], [1.528, 0.897, 10.344], [3.119, 3.564, 10.345], [6.177, 3.588, 10.423], [4.68, 6.303, 10.425], [7.78, 6.245, 10.427], [5.681, 7.378, 12.127], [8.226, 4.848, 12.129], [4.758, 3.906, 12.129], [1.564, 2.688, 12.211], [10.88, 8.064, 12.246], [11.383, 6.179, 12.305], [7.604, 1.374, 12.305], [4.338, 0.504, 12.305], [3.568, 2.34, 12.585], [10.176, 4.594, 12.586], [9.578, 1.119, 12.588], [6.22, 5.366, 12.785], [9.408, 6.572, 12.883], [5.669, 2.013, 12.882], [12.905, 7.534, 12.884], [2.383, 0.611, 12.923], [2.946, 4.429, 12.925], [8.673, 3.012, 12.923], [1.569, 2.683, 14.228], [5.572, 7.306, 14.217], [8.229, 4.974, 14.218], [4.875, 3.839, 14.219], [11.468, 6.158, 14.36], [7.579, 1.45, 14.358], [4.284, 0.438, 14.361], [6.225, 5.376, 14.899], [9.515, 6.539, 15.023], [12.893, 7.639, 15.017], [5.584, 1.946, 15.019], [2.245, 0.734, 14.996], [8.859, 3.08, 14.99], [2.92, 4.246, 14.998], [3.559, 2.316, 15.619], [6.895, 3.461, 15.601], [10.206, 4.594, 15.616], [7.546, 6.907, 15.612], [4.237, 5.749, 15.611], [10.885, 8.065, 15.651], [9.568, 1.141, 15.605], [6.223, 5.375, 17.0], [9.552, 6.525, 17.049], [12.884, 7.668, 17.04], [5.556, 1.917, 17.043], [2.243, 0.763, 17.032], [8.893, 3.066, 17.022], [2.899, 4.223, 17.035], [7.552, 6.909, 17.706], [10.88, 8.056, 17.712], [9.57, 1.144, 17.686], [6.887, 3.471, 17.683], [3.566, 2.306, 17.713], [10.223, 4.604, 17.706], [4.237, 5.751, 17.707], [4.895, 3.837, 18.39], [8.223, 4.992, 18.35], [11.553, 6.136, 18.39], [4.227, 0.38, 18.39], [5.563, 7.286, 18.37], [7.56, 1.531, 18.297], [1.573, 2.684, 18.372], [7.568, 6.906, 19.795], [10.875, 8.05, 19.776], [9.575, 1.138, 19.754], [6.893, 3.467, 19.752], [3.564, 2.298, 19.809], [10.227, 4.609, 19.792], [4.224, 5.744, 19.804], [4.237, 0.392, 20.433], [7.563, 1.542, 20.298], [1.588, 2.671, 20.411], [8.22, 4.982, 20.377], [4.886, 3.843, 20.452], [11.567, 6.14, 20.434], [5.548, 7.272, 20.408], [6.236, 5.368, 21.17], [9.568, 6.53, 21.216], [12.881, 7.695, 21.065], [5.577, 1.93, 21.072], [2.209, 0.703, 21.174], [8.945, 3.069, 21.084], [2.859, 4.23, 21.212]]}, "structure_relaxed_in_r2scan": {"lattice_angstrom": [[9.318, 0.0, 0.0], [4.659, 8.069, 0.0], [-3.104, -2.91, 36.557]], "species": ["H", "H", "H", "H", "H", "H", "H", "Sc", "Sc", "Sc", "Sc", "Sc", "Sc", "Sc", "H", "H", "H", "H", "H", "H", "H", "H", "H", "H", "H", "H", "H", "H", "H", "Al", "Al", "Al", "Al", "Al", "Al", "Al", "Al", "Al", "N", "N", "N", "N", "N", "N", "N", "N", "N", "Al", "Al", "Al", "Al", "Al", "Al", "Al", "Al", "Al", "N", "N", "N", "N", "N", "N", "N", "N", "N", "Al", "Al", "Al", "Al", "Al", "Al", "Al", "Al", "Al", "N", "N", "N", "N", "N", "N", "N", "N", "N", "Al", "Al", "Al", "Al", "Al", "Al", "Al", "Al", "Al", "N", "N", "N", "N", "N", "N", "N", "N", "N", "Al", "Al", "Al", "Al", "Al", "Al", "Al", "Al", "Al", "N", "N", "N", "N", "N", "N", "N", "N", "N", "Al", "Al", "Al", "Al", "Al", "Al", "Al", "Al", "Al", "N", "N", "N", "N", "N", "N", "N", "N", "N", "Al", "Al", "Al", "Al", "Al", "Al", "Al", "Al", "Al", "N", "N", "N", "N", "N", "N", "N", "N", "N", "Al", "Al", "Al", "Al", "Al", "Al", "Al", "Al", "Al", "N", "N", "N", "N", "N", "N", "N", "N", "N", "Al", "Al", "Al", "Al", "Al", "Al", "Al", "Al", "Al", "N", "N", "N", "N", "N", "N", "N", "N", "N", "Sc", "Sc", "Sc", "Sc", "H", "Sc", "Sc", "Sc", "H", "H", "H", "H", "H", "H", "H", "H", "H", "H", "H", "H", "H", "H", "H", "H", "H", "Sc", "Sc", "Sc", "Sc", "Sc", "Sc", "Sc", "H", "H", "H", "H", "H", "H", "H", "H", "H", "H", "H", "H", "H", "H", "Sc", "Sc", "Sc", "Sc", "Sc", "Sc", "Sc", "H", "H", "H", "H", "H", "H", "H", "H", "H", "H", "H", "H", "H", "H", "Sc", "Sc", "Sc", "Sc", "Sc", "Sc", "Sc", "H", "H", "H", "H", "H", "H", "H"], "cartesian_positions_angstrom": [[10.677, 4.473, -14.406], [11.285, 7.866, -14.202], [4.712, 5.549, -14.128], [7.321, 3.402, -14.079], [3.909, 2.057, -14.102], [0.758, 0.979, -14.07], [7.907, 6.712, -14.023], [1.909, 2.748, -13.63], [8.909, 4.815, -13.595], [11.924, 5.855, -13.582], [5.232, 3.578, -13.586], [4.77, 0.138, -13.539], [5.839, 7.13, -13.482], [7.981, 1.388, -13.504], [5.999, 1.731, -13.38], [13.192, 7.476, -13.479], [3.354, 4.05, -13.106], [9.319, 2.872, -13.098], [9.996, 6.382, -13.007], [10.686, 4.459, -12.452], [6.043, 5.428, -11.982], [7.777, 8.019, -11.955], [6.204, 0.102, -11.914], [7.542, 2.494, -11.848], [0.248, 0.136, -11.841], [4.721, 2.717, -11.843], [3.246, 5.914, -11.761], [1.967, 2.238, -11.764], [8.506, 5.031, -11.716], [6.202, 5.398, -10.254], [10.85, 8.068, -10.256], [9.254, 5.326, -10.283], [3.108, 0.003, -10.24], [7.764, 2.651, -10.239], [4.672, 2.725, -10.224], [12.407, 5.428, -10.231], [1.597, 2.666, -10.242], [0.043, 0.001, -10.187], [10.803, 6.265, -9.699], [4.652, 0.922, -9.671], [6.24, 3.608, -9.664], [9.335, 3.534, -9.685], [3.115, 3.627, -9.672], [7.767, 0.854, -9.656], [7.746, 6.288, -9.65], [4.664, 6.282, -9.624], [1.583, 0.892, -9.601], [10.843, 6.27, -7.777], [9.327, 3.57, -7.77], [4.656, 0.902, -7.758], [3.106, 3.603, -7.761], [6.222, 3.597, -7.755], [7.759, 6.28, -7.752], [7.765, 0.882, -7.749], [4.663, 6.277, -7.733], [1.566, 0.895, -7.721], [9.306, 5.364, -7.178], [4.661, 2.7, -7.184], [10.863, 8.062, -7.181], [12.409, 5.393, -7.176], [7.769, 2.682, -7.182], [1.564, 2.696, -7.165], [6.214, 5.381, -7.156], [3.118, -0.002, -7.153], [9.322, 0.002, -7.156], [-0.001, 0.0, -5.258], [10.875, 2.693, -5.263], [12.418, 5.385, -5.269], [7.77, 8.07, -5.257], [4.66, 2.692, -5.272], [6.214, 5.379, -5.259], [10.869, 8.067, -5.272], [7.765, 2.688, -5.271], [9.314, 5.374, -5.27], [7.762, 0.896, -4.686], [9.317, 3.582, -4.686], [10.864, 6.276, -4.687], [1.554, 0.898, -4.684], [3.11, 3.591, -4.687], [4.658, 6.275, -4.684], [4.663, 0.9, -4.685], [6.213, 3.584, -4.686], [7.766, 6.276, -4.682], [7.765, 0.897, -2.781], [9.318, 3.586, -2.781], [10.871, 6.276, -2.781], [1.553, 0.897, -2.781], [3.106, 3.586, -2.781], [4.659, 6.276, -2.781], [4.659, 0.897, -2.781], [6.212, 3.586, -2.781], [7.765, 6.276, -2.781], [0.0, 0.0, -2.193], [10.871, 2.69, -2.193], [12.424, 5.38, -2.193], [7.765, 8.069, -2.193], [4.659, 2.69, -2.193], [6.212, 5.38, -2.193], [10.871, 8.069, -2.193], [7.765, 2.69, -2.193], [9.318, 5.38, -2.193], [0.0, 0.0, -0.294], [10.871, 2.69, -0.294], [12.424, 5.38, -0.294], [7.765, 8.069, -0.294], [4.659, 2.69, -0.294], [6.212, 5.38, -0.294], [10.871, 8.069, -0.294], [7.765, 2.69, -0.294], [9.318, 5.38, -0.294], [7.765, 0.897, 0.294], [9.318, 3.586, 0.294], [10.871, 6.276, 0.294], [1.553, 0.897, 0.294], [3.106, 3.586, 0.294], [4.659, 6.276, 0.294], [4.659, 0.897, 0.294], [6.212, 3.586, 0.294], [7.765, 6.276, 0.294], [7.765, 0.897, 2.193], [9.318, 3.586, 2.193], [10.871, 6.276, 2.193], [1.553, 0.897, 2.193], [3.106, 3.586, 2.193], [4.659, 6.276, 2.193], [4.659, 0.897, 2.193], [6.212, 3.586, 2.193], [7.765, 6.276, 2.193], [0.0, 0.0, 2.781], [10.871, 2.69, 2.781], [12.424, 5.38, 2.781], [7.765, 8.069, 2.781], [4.659, 2.69, 2.781], [6.212, 5.38, 2.781], [10.871, 8.069, 2.781], [7.765, 2.69, 2.781], [9.318, 5.38, 2.781], [-0.006, 0.002, 4.684], [10.871, 2.69, 4.682], [12.427, 5.382, 4.684], [7.766, 8.066, 4.684], [4.66, 2.684, 4.684], [6.212, 5.38, 4.679], [10.871, 8.07, 4.69], [7.761, 2.691, 4.684], [9.323, 5.384, 4.684], [7.762, 0.902, 5.276], [9.316, 3.59, 5.256], [10.877, 6.276, 5.276], [1.552, 0.894, 5.256], [3.11, 3.587, 5.256], [4.664, 6.278, 5.269], [4.656, 0.892, 5.276], [6.208, 3.591, 5.269], [7.764, 6.271, 5.269], [9.308, 3.599, 7.152], [1.548, 0.883, 7.152], [3.121, 3.588, 7.152], [6.204, 3.594, 7.173], [7.763, 6.266, 7.173], [4.67, 6.28, 7.173], [10.889, 6.286, 7.189], [4.659, 0.876, 7.19], [7.748, 0.908, 7.189], [10.87, 2.69, 7.697], [9.325, 5.385, 7.746], [10.872, 8.07, 7.774], [13.97, 8.073, 7.747], [4.66, 2.681, 7.748], [7.758, 2.717, 7.751], [7.745, 8.051, 7.752], [3.133, 5.371, 7.751], [6.212, 5.38, 7.791], [10.868, 2.691, 9.554], [9.385, 5.394, 9.641], [9.275, 0.052, 9.643], [4.636, 2.625, 9.643], [7.758, 2.745, 9.658], [3.158, 5.357, 9.657], [7.722, 8.037, 9.658], [6.214, -0.0, 9.725], [6.213, 5.38, 9.712], [7.757, 0.966, 10.206], [10.938, 6.25, 10.205], [4.606, 0.853, 10.207], [9.336, 3.601, 10.272], [1.533, 0.909, 10.274], [3.106, 3.562, 10.275], [6.168, 3.588, 10.344], [4.683, 6.313, 10.346], [7.786, 6.24, 10.345], [5.648, 7.363, 12.161], [8.228, 4.873, 12.161], [4.786, 3.887, 12.165], [1.571, 2.688, 12.175], [10.881, 8.063, 11.962], [11.393, 6.21, 12.306], [7.568, 1.364, 12.31], [4.363, 0.478, 12.309], [3.566, 2.319, 12.542], [10.202, 4.599, 12.534], [9.561, 1.14, 12.551], [6.224, 5.377, 12.732], [9.42, 6.56, 12.836], [5.651, 2.01, 12.838], [12.91, 7.55, 12.833], [2.339, 0.648, 12.866], [2.936, 4.367, 12.874], [8.726, 3.031, 12.865], [1.562, 2.687, 14.207], [5.552, 7.309, 14.21], [8.232, 4.988, 14.207], [4.872, 3.824, 14.209], [11.473, 6.12, 14.358], [7.6, 1.476, 14.36], [4.244, 0.453, 14.35], [6.215, 5.373, 14.835], [9.51, 6.585, 14.962], [12.846, 7.612, 14.956], [5.62, 1.919, 14.963], [2.246, 0.695, 14.96], [8.826, 3.098, 14.952], [2.939, 4.256, 14.968], [3.566, 2.312, 15.544], [6.884, 3.476, 15.545], [10.197, 4.603, 15.541], [7.53, 6.895, 15.558], [4.244, 5.746, 15.568], [10.882, 8.059, 15.59], [9.561, 1.133, 15.521], [6.208, 5.376, 16.937], [9.537, 6.522, 16.998], [12.868, 7.663, 16.995], [5.549, 1.913, 17.0], [2.224, 0.761, 16.986], [8.877, 3.072, 16.976], [2.889, 4.217, 16.996], [7.541, 6.898, 17.622], [10.859, 8.042, 17.629], [9.559, 1.146, 17.594], [6.862, 3.476, 17.601], [3.557, 2.298, 17.633], [10.207, 4.597, 17.632], [4.23, 5.742, 17.638], [4.89, 3.83, 18.302], [8.217, 4.988, 18.251], [11.541, 6.139, 18.286], [4.223, 0.375, 18.299], [5.553, 7.286, 18.266], [7.549, 1.535, 18.202], [1.554, 2.673, 18.26], [7.54, 6.902, 19.701], [10.87, 8.056, 19.677], [9.549, 1.131, 19.641], [6.849, 3.456, 19.655], [3.559, 2.294, 19.708], [10.207, 4.598, 19.719], [4.205, 5.749, 19.707], [4.232, 0.394, 20.351], [7.555, 1.541, 20.223], [1.565, 2.656, 20.3], [8.179, 4.971, 20.288], [4.855, 3.831, 20.382], [11.566, 6.139, 20.334], [5.532, 7.287, 20.315], [6.22, 5.367, 21.01], [9.539, 6.522, 21.02], [12.87, 7.687, 20.917], [5.564, 1.922, 20.941], [2.217, 0.707, 20.967], [8.907, 3.082, 20.929], [2.845, 4.216, 21.053]]}}, {"contact_face": "(111)", "contact_strains_percent": [6.5, 6.5], "area_angstrom2": 33.4, "formula": "H33Al36N36Sc15", "electron_barrier_eV": 2.22, "hole_barrier_eV": 3.38, "interface_energy_J_per_m2": 1.66, "rough_electron_barrier_at_the_opposite_face_eV": 1.79, "k_mesh": [6, 6, 1], "largest_force_eV_per_angstrom": 0.108, "relaxation_settled": true, "thickest_mixed_layer_angstrom": 0.0, "contact_atoms": 48, "contact_atoms_over_3.6_angstrom_from_the_semiconductors": 30, "structure_from_the_learned_potential": {"lattice_angstrom": [[6.212, 0.0, 0.0], [3.106, 5.38, 0.0], [-2.066, -0.058, 36.601]], "species": ["H", "H", "H", "Sc", "Sc", "Sc", "H", "H", "H", "H", "H", "H", "H", "H", "Al", "Al", "Al", "Al", "N", "N", "N", "N", "Al", "Al", "Al", "Al", "N", "N", "N", "N", "Al", "Al", "Al", "Al", "N", "N", "N", "N", "Al", "Al", "Al", "Al", "N", "N", "N", "N", "Al", "Al", "Al", "Al", "N", "N", "N", "N", "Al", "Al", "Al", "Al", "N", "N", "N", "N", "Al", "Al", "Al", "Al", "N", "N", "N", "N", "Al", "Al", "Al", "Al", "N", "N", "N", "N", "Al", "Al", "Al", "Al", "N", "N", "N", "N", "Sc", "Sc", "Sc", "H", "H", "H", "H", "H", "H", "H", "Sc", "Sc", "Sc", "H", "H", "H", "H", "H", "H", "Sc", "Sc", "Sc", "H", "H", "H", "H", "H", "H", "Sc", "Sc", "Sc", "H", "H", "H"], "cartesian_positions_angstrom": [[7.763, 4.5, -14.415], [4.657, 2.706, -14.297], [1.556, 0.914, -14.23], [5.824, 4.462, -13.483], [2.569, 2.843, -13.473], [5.592, 0.834, -13.469], [3.594, 0.955, -13.392], [3.674, 4.513, -13.387], [6.715, 2.668, -13.387], [7.772, 4.497, -12.488], [4.656, 2.678, -12.015], [1.999, 2.24, -11.759], [5.601, 5.225, -11.756], [6.386, 0.62, -11.754], [4.66, 2.689, -10.264], [1.609, 2.657, -10.191], [6.156, 5.35, -10.188], [6.215, 0.066, -10.189], [6.24, 3.54, -9.706], [3.134, 3.634, -9.704], [4.605, 0.896, -9.702], [1.554, 0.898, -9.574], [6.22, 3.571, -7.749], [3.116, 3.601, -7.748], [4.642, 0.898, -7.747], [1.554, 0.897, -7.694], [4.66, 2.69, -7.191], [6.216, 5.362, -7.177], [1.567, 2.702, -7.177], [6.196, 0.006, -7.177], [-0.006, 0.001, -5.26], [7.77, 2.695, -5.26], [6.215, 5.373, -5.26], [4.66, 2.69, -5.265], [4.656, 0.898, -4.688], [6.212, 3.583, -4.688], [1.553, 0.896, -4.697], [3.109, 3.588, -4.688], [4.659, 0.897, -2.781], [6.212, 3.586, -2.781], [1.553, 0.897, -2.781], [3.106, 3.586, -2.781], [0.0, 0.0, -2.193], [7.765, 2.69, -2.193], [6.212, 5.38, -2.193], [4.659, 2.69, -2.193], [0.0, 0.0, -0.294], [7.765, 2.69, -0.294], [6.212, 5.38, -0.294], [4.659, 2.69, -0.294], [4.659, 0.897, 0.294], [6.212, 3.586, 0.294], [1.553, 0.897, 0.294], [3.106, 3.586, 0.294], [4.659, 0.897, 2.193], [6.212, 3.586, 2.193], [1.553, 0.897, 2.193], [3.106, 3.586, 2.193], [0.0, 0.0, 2.781], [7.765, 2.69, 2.781], [6.212, 5.38, 2.781], [4.659, 2.69, 2.781], [0.001, -0.003, 4.666], [7.763, 2.69, 4.666], [6.215, 5.381, 4.666], [4.66, 2.689, 4.67], [4.663, 0.893, 5.288], [6.212, 3.59, 5.288], [1.553, 0.896, 5.282], [3.102, 3.583, 5.287], [1.552, 0.896, 7.152], [3.102, 3.571, 7.163], [4.673, 0.899, 7.165], [6.201, 3.595, 7.165], [4.658, 2.688, 7.778], [3.107, 0.021, 7.796], [7.745, 2.679, 7.797], [3.125, 5.364, 7.797], [4.661, 2.686, 9.65], [7.69, 2.704, 9.659], [3.132, 5.306, 9.658], [3.156, 0.055, 9.659], [6.168, 3.649, 10.291], [4.735, 0.899, 10.295], [3.074, 3.513, 10.298], [1.553, 0.895, 10.52], [2.735, 2.418, 12.161], [5.417, 4.444, 12.172], [5.819, 1.102, 12.181], [4.657, 2.659, 12.479], [6.912, 2.725, 12.784], [3.594, 0.659, 12.79], [3.471, 4.576, 12.796], [2.661, 2.632, 14.182], [5.646, 4.392, 14.191], [5.673, 0.93, 14.195], [6.778, 2.654, 14.869], [3.604, 0.823, 14.872], [3.602, 4.484, 14.873], [4.657, 2.654, 15.517], [7.765, 4.443, 15.485], [1.555, 0.856, 15.526], [3.629, 0.855, 16.924], [6.731, 2.649, 16.923], [3.62, 4.444, 16.925], [4.659, 2.646, 17.578], [7.771, 4.445, 17.579], [1.551, 0.862, 17.587], [5.694, 4.441, 18.201], [5.694, 0.857, 18.256], [2.591, 2.649, 18.239], [4.658, 2.642, 19.678], [7.772, 4.438, 19.677], [1.554, 0.858, 19.683], [5.699, 4.44, 20.225], [5.695, 0.854, 20.303], [2.591, 2.647, 20.276], [3.639, 0.85, 21.009], [6.724, 2.64, 21.009], [3.624, 4.452, 21.005]]}, "structure_relaxed_in_r2scan": {"lattice_angstrom": [[6.212, 0.0, 0.0], [3.106, 5.38, 0.0], [-2.069, -0.037, 36.523]], "species": ["H", "H", "H", "Sc", "Sc", "Sc", "H", "H", "H", "H", "H", "H", "H", "H", "Al", "Al", "Al", "Al", "N", "N", "N", "N", "Al", "Al", "Al", "Al", "N", "N", "N", "N", "Al", "Al", "Al", "Al", "N", "N", "N", "N", "Al", "Al", "Al", "Al", "N", "N", "N", "N", "Al", "Al", "Al", "Al", "N", "N", "N", "N", "Al", "Al", "Al", "Al", "N", "N", "N", "N", "Al", "Al", "Al", "Al", "N", "N", "N", "N", "Al", "Al", "Al", "Al", "N", "N", "N", "N", "Al", "Al", "Al", "Al", "N", "N", "N", "N", "Sc", "Sc", "Sc", "H", "H", "H", "H", "H", "H", "H", "Sc", "Sc", "Sc", "H", "H", "H", "H", "H", "H", "Sc", "Sc", "Sc", "H", "H", "H", "H", "H", "H", "Sc", "Sc", "Sc", "H", "H", "H"], "cartesian_positions_angstrom": [[7.763, 4.49, -14.41], [4.658, 2.697, -14.282], [1.552, 0.904, -14.214], [5.824, 4.474, -13.539], [2.538, 2.816, -13.536], [5.613, 0.804, -13.534], [3.601, 0.937, -13.364], [3.661, 4.491, -13.366], [6.71, 2.661, -13.365], [7.764, 4.489, -12.492], [4.657, 2.687, -11.999], [2.055, 2.248, -11.747], [5.573, 5.166, -11.746], [6.345, 0.663, -11.746], [4.659, 2.69, -10.307], [1.615, 2.657, -10.222], [6.151, 5.342, -10.223], [6.209, 0.071, -10.223], [6.242, 3.534, -9.691], [3.136, 3.639, -9.691], [4.598, 0.897, -9.691], [1.553, 0.897, -9.569], [6.222, 3.568, -7.771], [3.116, 3.605, -7.771], [4.637, 0.896, -7.771], [1.553, 0.897, -7.711], [4.659, 2.69, -7.183], [6.213, 5.36, -7.164], [1.57, 2.7, -7.164], [6.194, 0.009, -7.164], [-0.008, 0.002, -5.266], [7.77, 2.695, -5.266], [6.214, 5.372, -5.266], [4.659, 2.69, -5.274], [4.655, 0.899, -4.68], [6.212, 3.582, -4.68], [1.553, 0.896, -4.688], [3.11, 3.588, -4.68], [4.659, 0.897, -2.781], [6.212, 3.586, -2.781], [1.553, 0.897, -2.781], [3.106, 3.586, -2.781], [0.0, 0.0, -2.193], [7.765, 2.69, -2.193], [6.212, 5.38, -2.193], [4.659, 2.69, -2.193], [0.0, 0.0, -0.294], [7.765, 2.69, -0.294], [6.212, 5.38, -0.294], [4.659, 2.69, -0.294], [4.659, 0.897, 0.294], [6.212, 3.586, 0.294], [1.553, 0.897, 0.294], [3.106, 3.586, 0.294], [4.659, 0.897, 2.193], [6.212, 3.586, 2.193], [1.553, 0.897, 2.193], [3.106, 3.586, 2.193], [0.0, 0.0, 2.781], [7.765, 2.69, 2.781], [6.212, 5.38, 2.781], [4.659, 2.69, 2.781], [-0.0, -0.006, 4.682], [7.761, 2.692, 4.682], [6.216, 5.381, 4.682], [4.659, 2.689, 4.685], [4.665, 0.895, 5.273], [6.21, 3.59, 5.273], [1.553, 0.896, 5.255], [3.103, 3.581, 5.274], [1.554, 0.896, 7.147], [3.103, 3.568, 7.179], [4.675, 0.9, 7.179], [6.198, 3.598, 7.178], [4.66, 2.688, 7.762], [3.106, 0.025, 7.751], [7.742, 2.676, 7.749], [3.128, 5.365, 7.75], [4.659, 2.686, 9.684], [7.686, 2.688, 9.641], [3.149, 5.31, 9.641], [3.142, 0.067, 9.644], [6.183, 3.66, 10.231], [4.739, 0.88, 10.231], [3.055, 3.521, 10.232], [1.553, 0.898, 10.41], [2.711, 2.605, 12.201], [5.593, 4.378, 12.213], [5.68, 1.0, 12.21], [4.661, 2.666, 12.168], [6.8, 2.678, 12.771], [3.601, 0.802, 12.771], [3.582, 4.514, 12.773], [2.643, 2.67, 14.242], [5.681, 4.404, 14.254], [5.661, 0.908, 14.249], [6.778, 2.663, 14.843], [3.606, 0.832, 14.842], [3.6, 4.492, 14.842], [4.662, 2.662, 15.471], [7.766, 4.453, 15.495], [1.556, 0.865, 15.494], [3.626, 0.867, 16.895], [6.731, 2.658, 16.895], [3.624, 4.456, 16.894], [4.656, 2.656, 17.554], [7.775, 4.451, 17.555], [1.551, 0.871, 17.554], [5.694, 4.45, 18.102], [5.692, 0.872, 18.149], [2.594, 2.66, 18.139], [4.66, 2.654, 19.634], [7.769, 4.454, 19.635], [1.553, 0.87, 19.635], [5.694, 4.455, 20.136], [5.698, 0.865, 20.208], [2.589, 2.66, 20.193], [3.632, 0.861, 20.906], [6.722, 2.657, 20.905], [3.626, 4.461, 20.904]]}}], "notes_on_the_results": {"notes": ["the search could add or remove atoms at the chemical potentials given, as if from a reservoir, and the interface energy includes what that gained; had the two crystals been their only source, with pure elements left over, the same cells would give 2.03 J/m², or less if those elements reacted in turn"]}, "run_times": ["structure search with the learned potential PET-MAD, 2 runs (120 to 272 atoms): 645 to 1,805 s each on 16 vCPUs (AMD EPYC).", "r²SCAN relaxation in our DFT code, 2 runs (120 to 272 atoms): 175 to 638 s each on 16 vCPUs (AMD EPYC, Intel Xeon).", "r²SCAN single point in our DFT code (272 atoms): 2,494 s on 16 vCPUs (Intel Xeon).", "r²SCAN single point in our DFT code (120 atoms): 96 s on 16 vCPUs (Intel Xeon)."]}